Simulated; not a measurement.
{"formula": "PaBr11", "space_group": "P-1", "property": "electric field gradients and quadrupole couplings", "method": {"name": "r²SCAN+rVV10", "program": "dft", "known_error": "In our tests on 74 crystals, 83 quadrupole couplings of various elements lay typically 10% from the measured ones, and within 25% four times in five, though small ones can be far off."}, "notes": ["The gradients are for atoms at rest. Vzz is the tensor's principal value of largest size. A coupling is the size of eQVzz/h, for the isotope's tabulated quadrupole moment Q (Stone, IAEA, INDC(NDS)-0833, 2021). A site's number counts its element's sites in the structure's order. The gradients are calculated with harder PAW data than usual, which can change the gradients at elements other than Pa by about a tenth.", "Spin–orbit coupling is left out, which can move the gradients at and beside Pa. In our tests it moved some heavy elements' by next to nothing, and Bi's in Bi₂Se₃ by over half.", "The remaining notes are on the crystal's structure and ground state.", "Few compounds of Pa have been made, so a missing competing phase is likelier than usual.", "Where empty 5f levels set the gap, that in r²SCAN+rVV10 can be far narrower than a hybrid functional's, and we haven't tested it against measurement."], "caution": "The crystal's structure or ground state is in some doubt; see the notes after the results.", "structure": {"cell": {"a": 7.16, "b": 7.524, "c": 8.421, "alpha": 93.13, "beta": 92.68, "gamma": 70.13}, "sites": [["Pa", "1a", 0, 0, 0], ["Br", "1g", 0, 0.5, 0.5], ["Br", "2i", 0.1367, 0.9335, 0.2994], ["Br", "2i", 0.2471, 0.1909, 0.9585], ["Br", "2i", 0.2817, 0.6586, 0.9], ["Br", "2i", 0.3375, 0.2595, 0.5729], ["Br", "2i", 0.4778, 0.7133, 0.6555]], "relaxed_in": "r²SCAN+rVV10", "starting_structure": "a guess, made by putting other elements into another crystal's structure, and relaxing or resizing it with learned potentials"}, "values": {"sites": {"Pa": {"Vzz_1e21_V_per_m2": 16.7, "asymmetry": 0.12, "Vzz_axis": "towards a neighbouring Br"}, "Br1": {"Vzz_1e21_V_per_m2": 116, "asymmetry": 0.08, "isotope": "79Br", "quadrupole_coupling_size_MHz": 868, "highest_NQR_line_MHz": 434}, "Br2": {"Vzz_1e21_V_per_m2": 7.18, "asymmetry": 0.61, "isotope": "79Br", "quadrupole_coupling_size_MHz": 53.6, "highest_NQR_line_MHz": 28.4}, "Br3": {"Vzz_1e21_V_per_m2": 7.0, "asymmetry": 0.44, "isotope": "79Br", "quadrupole_coupling_size_MHz": 52.3, "highest_NQR_line_MHz": 27.0}, "Br4": {"Vzz_1e21_V_per_m2": 28.8, "asymmetry": 0.6, "isotope": "79Br", "quadrupole_coupling_size_MHz": 215, "highest_NQR_line_MHz": 114}, "Br5": {"Vzz_1e21_V_per_m2": -64.9, "asymmetry": 0.5, "isotope": "79Br", "quadrupole_coupling_size_MHz": 484, "highest_NQR_line_MHz": 252}, "Br6": {"Vzz_1e21_V_per_m2": 117, "asymmetry": 0.05, "isotope": "79Br", "quadrupole_coupling_size_MHz": 871, "highest_NQR_line_MHz": 436}}}, "ground_state": {"method": "r²SCAN+rVV10", "program": "dft", "energy_above_hull_meV_per_atom": 15, "magnetic_order": "none"}, "notes_on_the_results": {"notes": ["The remaining notes are on the crystal's structure and ground state.", "The crystal's relaxation moved far from the starting structure."]}, "run_times": {"this_property": ["r²SCAN+rVV10 single point with electric field gradients (12 atoms, 120 k-points, 800 eV cutoff): 64 s on 16 vCPUs (AMD EPYC)."]}}